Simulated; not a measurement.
{"formula": "U3Fe2C5", "space_group": "I4/mmm", "property": "electron–phonon coupling and superconductivity", "method": {"name": "An attempt at harmonic phonons and their coupling to the electrons by linear response in r²SCAN, without spin–orbit coupling, and then at the isotropic Eliashberg equations, with an assumed μ* of 0.13, the conventional value (arXiv:cond-mat/9604124), which we take at the phonons' root mean square energy", "program": "dft", "known_error": "In our tests on 39 superconductors it gave 0.3 to 5.5 times the measured transition temperature, and typically 1.3 times, on 20 its λ was typically 1.5 times the value inferred from experiment, and a few metals that hardly superconduct, or don't, got transitions of up to 12 K, but no crystal in those tests has f electrons among its bands. None of those had U or a heavier element."}, "notes": ["The DFT code relaxed the crystal again in r²SCAN, where its volume is 4.9% smaller, its cell's proportions change by 6% and its atoms move by up to 0.21 Å. Linear response gave its harmonic phonons and their coupling to the electrons, on a mesh that stands for a supercell 16 Å wide. The electrons' smearing of 0.4 eV, with which the phonons were calculated, can hide a weak charge-density wave. For the sums over the Fermi surface, the phonons and their coupling were interpolated onto a much denser mesh.", "r²SCAN treats the f electrons of U as ordinary band electrons, which is wrong where they are nearly localised. Their repulsion, which is left out, makes them heavier, and can break pairs or bind them without phonons, so the real heat capacity and transition may be quite different. Spin–orbit coupling is left out, which may matter with U.", "The remaining notes are on the crystal's structure and ground state.", "r²SCAN puts the magnetic metals Cr, Fe and Co too low in energy beside many of their compounds, so one that has been made can seem unstable, most of all where that element is among its competing phases.", "A partly filled 5f shell has several states in r²SCAN, and a calculation can end in one that is up to 0.1 eV per atom above the lowest, with another gap and another ranking of the magnetic orders. In our tests, r²SCAN's volumes for metals with moments on uranium ran from 4% too small to 7% too large. In our tests against measurement, r²SCAN bound uranium's carbides too weakly, by 0.05 to 0.3 eV per atom, and most where they have least carbon.", "DFT can miss strong correlation in the 5f bands of uranium, so the real states at the Fermi level may be quite different.", "r²SCAN can give a metal moments that are too large, or that the real one lacks, and can choose the wrong order."], "caution": "Some of these results are doubtful; see the notes after them.", "values": {"electron_phonon_coupling_lambda": null, "superconducting_temperature_K": null}, "structure": {"cell": {"a": 3.49, "c": 20.432}, "sites": [["U", "2a", 0, 0, 0], ["U", "4e", 0, 0, 0.3716], ["Fe", "4d", 0, 0.5, 0.25], ["C", "2b", 0, 0, 0.5], ["C", "4e", 0, 0, 0.1143], ["C", "4e", 0, 0, 0.1855]], "relaxed_in": "r²SCAN", "starting_structure": "a calculated one from the Open Quantum Materials Database"}, "ground_state": {"method": "r²SCAN", "program": "dft", "energy_above_hull_meV_per_atom": 43, "magnetic_order": "ferrimagnetic", "kind_of_order_is_decided_in_this_method": false}, "notes_on_the_results": {"notes": ["No value is given. The ground state has moments, which a run in PBEsol didn't keep, and this calculation is of the crystal without them.", "The run's numbers follow all the same. They may be far off.", "Coupling: λ = 0.30, with 1.11 states per eV per atom at r²SCAN's Fermi level. The density of states is averaged over much less than 0.1 eV, and a mean over that range differs from it. The phonons that couple have a logarithmic mean of 23.9 meV and a root mean square of 37.2 meV, so λ⟨ω²⟩ = 418 meV². That product goes inversely as the mass of the atoms that move, so it weighs light atoms most, and compares the strength of scattering only between crystals of like masses. The highest phonon is 115.3 meV.", "Phonons under 22.0 meV give half of λ. By wavevector, the 46% of the zone that couples most strongly gives half. The three lowest of the 30 branches give 22%. By the atoms that move, U gives 0.13, Fe gives 0.07 and C gives 0.10.", "Transition: the isotropic Eliashberg equations give none down to 0.1 K with an assumed repulsion of μ* = 0.13, and 0.11 K with 0.10. The anisotropic equations, which let the gap vary over the Fermi surface as it can in a clean crystal, and follow the density of states away from the Fermi level, give 0.32 K.", "The coupling makes the electrons 1 + λ = 1.30 times as heavy, and with that their heat capacity over the temperature is γ = 34.20 mJ/(mol K²) per formula unit. The bands alone give a plasma energy of E = 2.3 eV and a Fermi speed of v = 0.14 × 10⁶ m/s, in the mean over directions. With no isotropic transition, no gap, penetration depth or coherence length is given.", "With an eighth of the points on the mesh for the Fermi surface, λ comes out within 1%. The full mesh's density of states is within 3% of the converged one. The phonons' own mesh wasn't refined. The phonons were calculated directly at none of the wavevectors that would double the primitive cell, so an instability there could be missed.", "The remaining notes are on the crystal's structure and ground state.", "The ground state's moments on uranium are the spins alone, without the orbital moments that spin–orbit coupling brings. The real moments on uranium, and their order, may be quite different, and in many such metals they vanish.", "The magnetic order is undecided, since the lowest states are too close to rank with confidence."]}, "run_times": {"this_property": ["r²SCAN single point, 2 runs (10 atoms): 8 s (100 k-points) and 41 s (800 k-points) on 4 vCPUs (Intel Xeon).", "r²SCAN relaxation (10 atoms, 324 k-points, 9 steps): 5.5 min on 4 vCPUs (Intel Xeon).", "r²SCAN DFPT electron–phonon coupling with its ground state, Boltzmann resistivity and Eliashberg equations (10 atoms, 200 k-points, 25-point q-mesh, 5,400-point fine k- and q-mesh): 55 min on 60 vCPUs (Intel Xeon).", "Together these used 55 vCPU-hours."]}}